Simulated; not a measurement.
{"formula": "HoAgSn", "space_group": "P6_3mc", "property": "Seebeck coefficient against doping and temperature", "of": {"carriers": "electrons"}, "method": {"name": "Boltzmann equation at a constant relaxation time, on HSE06's bands without spin–orbit coupling, as our own script fitted them to its levels and r²SCAN's", "program": "Our DFT code and BoltzTraP2 26.3.1", "known_error": "In our tests on five undoped semimetals at 300 K, it had the wrong sign in two, and missed the measured coefficients by 8 to 79 μV/K, while it gave another, Fe₂VAl, a false gap of about 1 eV. In later tests with our DFT code on ScAs and WSi₂, whose bands overlap by over 1 eV, it had the right signs, and missed their small coefficients by up to 7 μV/K. Our only test on a doped crystal whose bands overlap by over 0.1 eV in r²SCAN was Cu₃SbSe₄, which is really a semiconductor, and there it missed measured coefficients by up to 370 μV/K. Those tests were with spin–orbit coupling."}, "notes": ["Each mass is that of one parabolic band with as many electrons and the same conductivity or Seebeck coefficient. Those are of the electrons alone, and count the undoped crystal's own among them.", "The values without an axis are for grains of all orientations side by side.", "While one sign of carrier conducts, the coefficient depends on how the relaxation time changes with energy, and not on its length. The second set of values has scattering in proportion to the density of states, which in doped crystals missed measurements by more, nearly always falling short, and sometimes had the wrong sign. Among undoped semimetals it had the measured sign in CoSi, NbP, NbAs, TaAs and ScAs, but on r²SCAN's bands not in Fe₂VAl.", "Doping only moves the Fermi level in the static crystal's bands, which is crude at 10²¹ per cm³. Phonon drag and polarons are left out, and whether the crystal can be so doped or so heated isn't calculated.", "The remaining notes are on the crystal's structure and ground state.", "Ho is calculated as trivalent, with its 4f electrons held in the core, so their moment and levels are left out. Its PAW file is pslibrary's, regenerated with an added f projector that was set by agreement with VASP.", "The ground state's values with spin–orbit coupling are our DFT code's without it, plus the changes that VASP finds in r²SCAN, since our DFT code can't add it with our PAW files that hold 4f electrons in the core."], "caution": "Some of these results are doubtful; see the notes after them.", "values": {"net_doping_per_cm3": [1e+18, 1e+19, 1e+20, 1e+21], "seebeck_coefficient_microvolt_per_K": {"300 K": [-10, -11, -11, -12], "600 K": [-20, -20, -21, -23], "900 K": [-26, -26, -27, -32]}, "seebeck_coefficient_with_scattering_by_density_of_states_microvolt_per_K": {"300 K": [8, 8, 7, 7], "600 K": [20, 20, 18, 15], "900 K": [26, 26, 26, 24]}, "seebeck_coefficient_by_axis_microvolt_per_K": {"a": {"300 K": [-11, -11, -11, -10], "600 K": [-20, -20, -20, -20], "900 K": [-26, -26, -27, -27]}, "c": {"300 K": [-10, -11, -12, -18], "600 K": [-19, -19, -22, -36], "900 K": [-25, -25, -29, -52]}}, "conductivity_over_relaxation_time_1e18_per_ohm_m_s": {"300 K": [88, 88, 91, 120], "600 K": [88, 88, 91, 120], "900 K": [89, 89, 91, 110]}, "conductivity_over_relaxation_time_by_axis_1e18_per_ohm_m_s": {"a": {"300 K": [110, 110, 110, 150], "600 K": [110, 110, 110, 140], "900 K": [110, 110, 110, 140]}, "c": {"300 K": [42, 42, 43, 60], "600 K": [43, 43, 44, 61], "900 K": [45, 45, 46, 62]}}, "undoped_seebeck_coefficient_microvolt_per_K": {"300 K": -10, "600 K": -20, "900 K": -26}, "undoped_seebeck_coefficient_with_scattering_by_density_of_states_microvolt_per_K": {"300 K": 8, "600 K": 20, "900 K": 26}, "undoped_seebeck_coefficient_by_axis_microvolt_per_K": {"a": {"300 K": -11, "600 K": -20, "900 K": -26}, "c": {"300 K": -10, "600 K": -19, "900 K": -25}}, "undoped_conductivity_over_relaxation_time_1e18_per_ohm_m_s": {"300 K": 88, "600 K": 88, "900 K": 89}, "undoped_conductivity_over_relaxation_time_by_axis_1e18_per_ohm_m_s": {"a": {"300 K": 110, "600 K": 110, "900 K": 110}, "c": {"300 K": 42, "600 K": 43, "900 K": 45}}, "undoped_carriers_of_each_sign_per_cm3": {"300 K": 4.1e+20, "600 K": 4.2e+20, "900 K": 4.6e+20}, "fermi_level_above_the_conduction_band_bottom_eV": {"300 K": [0.21, 0.21, 0.23, 0.39], "600 K": [0.2, 0.2, 0.22, 0.38], "900 K": [0.19, 0.19, 0.21, 0.37]}, "conductivity_mass_in_electron_masses": {"300 K": [0.34, 0.34, 0.35, 0.44], "600 K": [0.36, 0.36, 0.37, 0.46], "900 K": [0.39, 0.39, 0.39, 0.48]}, "seebeck_mass_in_electron_masses": {"300 K": [0.88, 0.88, 0.88, 0.94], "600 K": [0.89, 0.89, 0.9, 0.96], "900 K": [0.92, 0.92, 0.92, 0.98]}, "highest_power_factor_over_relaxation_time_1e10_W_per_m_K2_s": {"300 K": 1.6, "600 K": 5.9, "900 K": 12}, "doping_at_that_power_factor_per_cm3": {"300 K": 1e+21, "600 K": 1e+21, "900 K": 1e+21}, "seebeck_coefficient_at_that_power_factor_microvolt_per_K": {"300 K": -12, "600 K": -23, "900 K": -32}, "overlap_of_these_bands_eV": 0.99}, "structure": {"cell": {"a": 4.684, "c": 7.384}, "sites": [["Ho", "2a", 0, 0, 0], ["Ag", "2b", "1/3", "2/3", 0.1812], ["Sn", "2b", "1/3", "2/3", 0.7793]], "relaxed_in": "r²SCAN", "starting_structure": "a calculated one from the Materials Project"}, "ground_state": {"method": "r²SCAN", "program": "our DFT code", "energy_above_hull_meV_per_atom": 0, "magnetic_order_without_4f_moments": "none"}, "notes_on_the_results": {"notes": ["The bands are r²SCAN's, corrected by a fit to HSE06's own levels at 78 k-points. Near the edges the fit misses a point that is left out of it by about 15 meV, on average.", "The bands have an overlap of 0.99 eV, against an overlap of 0.89 eV in r²SCAN. A narrow gap or an overlap can change much with the method, and these results with it. The 4f electrons of Ho are held in the core. That leaves out their moments, which would scatter the carriers, and their levels, which may lie in the gap and trap them.", "Within 0.3 eV of their bottom, the conduction bands have minima at M (3 valleys). Valleys with a barrier of under 15 meV between them count as one.", "These bands leave out spin–orbit coupling, which our DFT code can't give with the PAW files that we made to hold 4f in the core. It would change the coefficient wherever it splits or moves a band's edge. In VASP's r²SCAN, the bands have an overlap of 0.88 eV with it, and an overlap of 0.88 eV without.", "BoltzTraP2 interpolated the bands from 664 k-points that symmetry leaves distinct, and misses further points in and around the overlap by about 2 meV.", "If the real crystal has a gap, even HSE06 may leave it too narrow or closed, since the structure was relaxed without one, which can move the bonds that set it.", "The undoped crystal's own electrons and holes change the coefficient by 10 μV/K or more up to 10²¹ per cm³ at 300 K, up to 10²¹ at 600 K and up to 10²¹ at 900 K, and the second set's often at heavier doping and lower temperature too. Those values hang on the overlap, and on giving electrons and holes the same relaxation time.", "The undoped values hang on the overlap, and the coefficient above all on the assumption that electrons and holes have the same relaxation time. At 300, 600 and 900 K the two sets disagree even in its sign, so the bands alone don't settle it.", "The highest power factor is sought among the dopings of 10¹⁷ to 10²¹ per cm³ that give the coefficient the carriers' own sign, and leave the Fermi level within 0.5 eV of the overlap. At 300, 600 and 900 K it is still rising at one of those limits. At 300, 600 and 900 K its coefficient is under 100 μV/K in size, so the carriers' own conduction of heat would leave a poor thermoelectric.", "The remaining notes are on the crystal's structure and ground state.", "Learned potentials relaxed some other structures of this formula and put them higher, and DFT didn't calculate them, so one may still be lower."]}, "run_times": {"this_property": ["Our DFT code, r²SCAN single point with band energies, 6 runs (6 atoms, 486 k-points): from 8 s (bands at 8 k-points) to 23 s (bands at 244 k-points) on 4 vCPUs (AMD EPYC), summing to 83 s.", "Our DFT code, r²SCAN single point with band energies (6 atoms, 486 k-points, bands at 248 k-points): 12 s on 16 vCPUs (Intel Xeon).", "Gaussian-process model of a hybrid's correction to the bands, 4 runs: 1 to 2 s each on 4 vCPUs (Intel Xeon), summing to 5 s.", "Our DFT code, HSE06 single point with band energies, 3 runs (6 atoms, 75 k-points, light settings): from 1.8 min (bands at 20 k-points) to 2.6 min (bands at 28 k-points) on 16 vCPUs, summing to 6.2 min.", "BoltzTraP2, band interpolation and Boltzmann transport (6 atoms, 11 bands, 664 irreducible k-points): 26 s on 4 vCPUs (Intel Xeon).", "BoltzTraP2, band interpolation and search for valleys (6 atoms, 11 bands, 664 irreducible k-points): 19 s on 4 vCPUs (Intel Xeon).", "Together these used 1.9 vCPU-hours."]}}